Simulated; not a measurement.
{"formula": "CoSc2IO8", "space_group": "Cmmm", "property": "magnetic ground state among collinear orders", "method": {"name": "r²SCAN", "program": "dft", "known_error": "On insulators without a U in our tests, it told rightly whether a magnet has a net moment or is an antiferromagnet in 124 of 135, missed measured ordered moments by 0.4 μB on average, and gave an order to 9 of 22 that really have none. Its competing phases and elements may have used any of our builds. Put on one zero, their energies agreed within 0.13 meV per atom in nine of ten, but about one magnetic run in fifty ended in another state."}, "notes": ["The moments are spins alone, and a site's is that within a sphere whose radius is about 0.4 of its atom's shortest bond.", "A label such as O1 counts that element's sites, in the structure's order.", "The values with spin–orbit coupling rest on a further run, with no atom moved and the spins started along c. All the others leave it out."], "caution": "Some of these results are doubtful; see the notes after them.", "values": {"magnetic_order": "antiferromagnetic", "kind_of_order_is_decided_in_this_method": true, "net_moment_μB_per_formula_unit": 0.0, "site_moments_μB": {"Co": [2.89, -2.89], "O1": [0.21, -0.21], "O3": [0.07, -0.07]}, "with_spin_orbit": {"sizes_of_spin_moments_μB": {"Co": 2.88, "O": {"from": 0.0, "to": 0.21}}}, "without_it_on_the_same_k_points": {"sizes_of_spin_moments_μB": {"Co": 2.89, "O": {"from": 0.0, "to": 0.21}}}, "list_of_orders": [{"order": "the ground state's order (spins opposed in half of the Co–Co pairs at 4.67 Å and all at 6.28 Å)", "energy_meV_per_magnetic_atom": -12.0}, {"order": "spins opposed in none of the Co–Co pairs at 4.67 Å and all at 6.28 Å", "energy_meV_per_magnetic_atom": -8.7}, {"order": "spins opposed in all of the Co–Co pairs at 4.67 Å and all at 6.28 Å", "energy_meV_per_magnetic_atom": -6.0}, {"order": "spins opposed in half of the Co–Co pairs at 4.67 Å and none at 6.28 Å", "energy_meV_per_magnetic_atom": -4.1}, {"order": "parallel spins", "energy_meV_per_magnetic_atom": 0}]}, "structure": {"cell": {"a": 6.444, "b": 6.763, "c": 6.284}, "sites": [["Co", "2a", 0, 0, 0], ["Sc", "4l", 0, 0.5, 0.2412], ["I", "2d", 0, 0, 0.5], ["O", "4g", 0.2879, 0, 0], ["O", "4h", 0.2899, 0, 0.5], ["O", "8n", 0, 0.1857, 0.276]], "relaxed_in": "r²SCAN", "starting_structure": "a calculated one from the Alexandria database"}, "ground_state": {"method": "r²SCAN", "program": "dft", "energy_above_hull_meV_per_atom": 24}, "notes_on_the_results": {"notes": ["By their coarse meshes of k-points, the list's energies can be several meV off.", "Spins are opposed in half of the Co–Co pairs at 4.67 Å and in all at 6.28 Å. The spins form alternating (111) layers, 3.7 Å apart.", "This is the lowest state found from seven collinear starts. The list's distances and energies, per Co, are from rougher runs with fewer k-points, on the structure relaxed from parallel spins. With the full k-points, and relaxed only where that promised a gain, this state lies 12.0 meV per Co below parallel spins. Relaxing this order promised next to no gain, so its structure is the one to which the parallel start relaxed. The list leaves out further states, from +2.2 up.", "Without a U, the gap in r²SCAN of a compound with moments on an open d shell can be several times too narrow."]}}